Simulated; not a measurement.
{"formula": "Zn3PI3", "space_group": "Pm", "property": "band gap", "method": {"name": "HSE06, without phonons or spin–orbit coupling, but for the values that name the coupling", "program": "dft", "known_error": "In our tests on 150 semiconductors to which it gave 1 to 4 eV, HSE06 missed the measured gap by 0.3 eV on average, and was up to about 1 eV too narrow in ionic ones."}, "notes": ["The change that spin–orbit coupling makes to the gap is from HSE06 made self-consistent with it.", "In our tests on 16 gaps under 4 eV, HSE06 with the coupling was 0.2 eV narrower than measured on average, and it can be 1 eV narrower in an ionic crystal."], "values": {"band_gap_eV": 3.07, "gap_type": "direct", "valence_top_at": "Γ", "conduction_bottom_at": "Γ", "least_direct_gap_eV": 3.07, "band_gap_with_spin_orbit_eV": 2.88, "least_direct_gap_with_spin_orbit_eV": 2.88}, "structure": {"cell": {"a": 6.858, "b": 4.112, "c": 7.256, "beta": 90.15}, "sites": [["Zn", "1a", 0, 0, 0], ["Zn", "1a", 0.4563, 0, 0.7357], ["Zn", "1b", 0.0295, 0.5, 0.5956], ["P", "1a", 0.1235, 0, 0.7078], ["I", "1a", 0.6235, 0, 0.0592], ["I", "1b", 0.1303, 0.5, 0.2142], ["I", "1b", 0.6257, 0.5, 0.547]], "relaxed_in": "r²SCAN+rVV10", "starting_structure": "a calculated one, made by putting other elements into a structure from the Materials Project or the Crystallography Open Database and relaxing it with the learned potential PET-OMat"}, "ground_state": {"method": "r²SCAN+rVV10", "program": "dft", "energy_above_hull_meV_per_atom": 0, "band_gap_eV": 2.54, "band_gap_with_spin_orbit_eV": 2.37, "magnetic_order": "none"}, "run_times": {"this_property": ["HSE06 single point with band energies, 2 runs (7 atoms): 8 s (24 k-points, bands at 1 k-point) and 23 s (54 k-points, bands at 7 k-points) on 16 vCPUs (AMD EPYC).", "HSE06+SOC single point with band energies (7 atoms, 24 k-points, bands at 1 k-point): 52 s on 16 vCPUs (AMD EPYC).", "Together these used 22 vCPU-minutes."]}}